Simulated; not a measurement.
{"formula": "HfZr2Ni2Pd2As4", "space_group": "Pm", "property": "band gap", "method": {"name": "HSE06, without phonons or spin–orbit coupling, but for the values that name the coupling", "program": "dft", "known_error": "In our tests HSE06 closed several narrow gaps, of up to 0.3 eV, and an optical one of 0.75 eV. A zero can also be false where the real crystal has a lower symmetry."}, "structure": {"cell": {"a": 6.591, "b": 3.864, "c": 7.39, "beta": 91.17}, "sites": [["Hf", "1a", 0, 0, 0], ["Zr", "1a", 0.4879, 0, 0.8677], ["Zr", "1b", 0.9325, 0.5, 0.3865], ["Ni", "1a", 0.0836, 0, 0.6391], ["Ni", "1b", 0.8426, 0.5, 0.7511], ["Pd", "1a", 0.6057, 0, 0.2584], ["Pd", "1b", 0.304, 0.5, 0.1298], ["As", "1a", 0.2156, 0, 0.336], ["As", "1a", 0.7143, 0, 0.583], ["As", "1b", 0.2087, 0.5, 0.7846], ["As", "1b", 0.7158, 0.5, 0.0533]], "relaxed_in": "r²SCAN", "starting_structure": "a calculated one from the Open Quantum Materials Database"}, "values": {"band_gap_eV": 0.0, "band_gap_with_spin_orbit_eV": 0.0}, "ground_state": {"method": "r²SCAN", "program": "dft", "energy_above_hull_meV_per_atom": 13, "band_gap_eV": 0.0, "band_gap_with_spin_orbit_eV": 0.0, "magnetic_order": "none"}, "notes_on_the_results": {"notes": ["The valence and conduction bands overlap, by at least 0.51 eV.", "When HSE06 is made self-consistent with spin–orbit coupling, any gap is still under 0.05 eV."]}, "run_times": {"this_property": ["HSE06 single point with band energies (11 atoms, 105 k-points, bands at 14 k-points): 57 s on 16 vCPUs (AMD EPYC).", "HSE06+SOC single point with band energies (11 atoms, 105 k-points, bands at 3 k-points): 5.2 min on 32 vCPUs (AMD EPYC).", "Together these used 3.0 vCPU-hours."]}}